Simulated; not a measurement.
{"title": "Selective deposition: binding and first reactions of SiH₃(NiPr₂) [(diisopropylamino)silane] on bare W(110)", "notation": "A star marks what is bound to the surface. NiPr₂ is diisopropylamido.", "series": [{"series": "Selective deposition: SiH₃(NiPr₂) [(diisopropylamino)silane] on each surface", "what_changes": "the surface"}, {"series": "Selective deposition: each precursor on bare W(110)", "what_changes": "the precursor"}], "method": {"slab": "The slab was cut from the bulk crystal, with 4 atomic layers. The lowest 2 are held at the bulk's places. For this record DFT relaxed all but the 32 held atoms of the slab's 64 (W₆₄), in a periodic cell of 10.95 by 10.95 Å at 109° (1.13 nm²) that is 27.5 Å high.", "dft": "Plane-wave PAW DFT, with a cutoff of 510 eV (around which the plane waves fade out), a 3×3 mesh of k-points centred on Γ, Gaussian smearing of 0.2 eV and a dipole correction. Each gas is one molecule in a box, at the same cutoff. Structures were converged on r²SCAN+rVV10's own forces, to 0.03 eV/Å unless a doubt says otherwise, by our optimiser, in which a learned potential only chooses the next point. Each energy is then a single point with a search for lower electronic states, magnetic ones included. The values in optB88-vdW, rev-vdW-DF2 and RPBE are such single points on r²SCAN+rVV10's structures, and not those methods' own minima or saddles. RPBE has no dispersion term, so can put a state that dispersion binds, as it does a large adsorbed molecule, far too high.", "search_for_poses": "Poses of the whole molecule were proposed by the learned potential PET-MAD-S 1.6.0 and another learned potential, from 240 starts and by brief heating. DFT relaxed 6 of the lowest. The bound state is the lowest that stayed whole, of those and of the reactions' own starts, and a lower one may exist.", "search_for_reactions": "The sorts of reaction were chosen by rule, from the molecule's groups and the face's sites. Each was searched with the potential PET-MAD (PET-MAD-S 1.6, learned from r²SCAN without spin), with D3(BJ) added, from many docked starts at a few sites of each kind and from the lowest poses, by climbing from half-made bonds and by driving them. DFT followed the likeliest paths of the likeliest sorts, going by their tops and by how firmly their products are held. A product is its own path's, and a lower one may lie at another site. A saddle has a negative curvature in DFT, and was followed down on both sides. No barrier was searched for between the gas, the bound state and a path's own start. A lower path, or another reaction altogether, may exist.", "warnings": "The optimiser's points go through the program's interface for dynamics, which can warn of a trajectory's energy whenever the search jumps to an unrelated structure. A real change of electronic state at a given structure shows against its single point, and is then listed as a doubt.", "states": "All of these are r²SCAN+rVV10's, unless a key names another method. An atom's number is its place in the cell, and a bonded neighbour is any atom within about 1.3 times the sum of the covalent radii, which at a saddle can be a mere contact. Energies count from the surface before the step, with any arriving gas far away. An imaginary wavenumber is from DFT's curvature along a direction that the optimiser's model gave, so its size is a lower limit. Where a molecule has no bound empty level, its LUMO is a state of its box. A d band's centre is taken from 10 eV below the Fermi level to 5 eV above. The dipole is the whole cell's, and is positive where its positive end is on top. Positions are those of the molecule and the atoms that hold it, with the vacuum along +z."}, "known_errors": ["This method's transition states missed our check against measurements: r²SCAN+rVV10 put 18 of 19, mostly of small molecules on silicon and metals, lower against the gas than experiments do, and was off by 0.38 eV on average (76% of their mean size, or 3.7 decades in a rate at 250 °C), and rev-vdW-DF2 by 0.30 eV (59%). A second check judged r²SCAN+rVV10's mean errors by pass marks that we fixed beforehand. Its measurements are mostly of small molecules, and its desorptions mostly of weakly bound ones, near 200 K. The 55 free-energy barriers to desorption from metals were 22% off, mostly too high, which passes, but is no better than guessing one value for all (rev-vdW-DF2 was 30% off, mostly too low, and misses). Without Au and Ag r²SCAN+rVV10's error is 32%, which would miss. The 31 on bare oxides and graphite were 18% off, which passes (rev-vdW-DF2 was 29% off, and misses). The 20 prefactors of desorption were 1.5 decades off, mostly too high, which only just passes, but is no better than guessing one value for all. The 16 free-energy barriers to a first reaction on metals were 26% off, mostly too low, which misses (rev-vdW-DF2 was 26% off, mostly too low, and misses). The 14 free-energy barriers to a layer's decomposition on metals were 51% off, mostly too high, which misses, and is no better than guessing one value for all (rev-vdW-DF2 was 50% off, and misses). The worst was four times too high, in a perfect layer that left its fragments no free site, and 3 more layers gave no value. The 10 chances that a precursor reacts at a collision were 4.2 decades off, too high in 8, which misses, and is no better than guessing one value for all (rev-vdW-DF2 was 4.0 decades off, too high in 8, and misses). About half of those references are our estimates from the dose that saturates a face, whereas the calculation is for its best site. The 12 chances that H₂ or CH₄ reacts at a collision with a metal were 1.6 decades off, too high in 12, which passes (rev-vdW-DF2 was 1.0 decades off, too high in 10, and passes). The 43 full layers' densities were 27% off, which misses. On metals the outcome was right for 42 of 43 molecules that react on heating, and 18 of 27 that leave whole, which misses. Another 5 of its slowest cases hadn't ended. No rate was checked for a precursor of Mo, Ru or Hf, on a native oxide, or for any precursor on a layer.", "In r²SCAN+rVV10, 39 bound states moved by 0.02 eV on average (1% of the binding), and by 0.2 eV at most. The tops of 34 fastest reactions moved by 0.11 eV (11% of the barrier): four were lower by 0.1 to 0.5 eV, and three were higher, the worst by 0.8 and 1.2 eV. Once a slower reaction's top fell by 0.5 eV, which made it the fastest. Both searches share their potentials and their rules for sites, so they can miss the same path.", "Outside the rates, energies are electronic ones, extrapolated to no smearing, with no zero-point, thermal or entropy terms and no spin–orbit coupling. They hold for this slab and coverage, and the slab's size wasn't varied for this case.", "The face is one ideal slab, without steps, defects or impurities other than any that its description names, and it carries one such molecule in each cell.", "These are calculated steps on ideal slabs, and no forecast of whether or where a film grows, even where the methods agree. A rule that we built on such steps called 22 of 50 published cases of selective deposition rightly (44%), where always saying “no selectivity” gets 25."], "binding": {"value": {"quantity": "adsorption energy, which is negative where it binds. With its sign turned it's the barrier to desorption, if none lies in the way of adsorption", "eV": {"r²SCAN+rVV10": -3.71, "optB88-vdW": -3.0, "rev-vdW-DF2": -3.17, "RPBE": -2.05}, "agreement": "The slab's 3 methods with dispersion agree on the sign, and span 0.71 eV, or 19% of r²SCAN+rVV10's value. RPBE, without dispersion, has the same sign as r²SCAN+rVV10."}, "relaxed_poses_above_the_lowest_in_r²SCAN+rVV10_eV": "0.00, 0.00 (it reacted), 0.14, 0.25, 2.72, 2.76. These are the relaxations' own energies, before any search for a lower magnetic state.", "held_by": "3 bonds between its Si and the face's W and 3 bonds between its H and the face's W", "shortest_distances_Å": {"its Si to the face's W": 2.49, "its H to the face's W": 1.8}, "its_most_stretched_bond": "Si–H, by 18%", "states": {"the surface alone": {"bonded_neighbours_Å": {"W49": "10 W at 2.68 to 3.16", "W64": "10 W at 2.68 to 3.16"}, "bader_charges_e": {"W49": -0.06, "W64": -0.06}, "work_function_eV": 4.99, "d_band_centres_from_the_fermi_level_eV": {"W49": -0.2, "W64": -0.2}, "dipole_e_Å": 0.06}, "the free molecule": {"bonded_neighbours_Å": {"Si65": "H67 1.48, H68 1.48, H66 1.49, N72 1.72"}, "bader_charges_e": {"Si65": 2.9}, "homo_lumo_gap_eV": {"r²SCAN+rVV10": 4.97}}, "the bound molecule": {"bonded_neighbours_Å": {"W49": "H68 1.80, Si65 2.49, 10 W at 2.72 to 3.23", "W64": "H67 1.80, Si65 2.52, 10 W at 2.71 to 3.23", "Si65": "N72 1.70, H67 1.71, H68 1.76, H66 1.77, W49 2.49, W64 2.52, W61 2.67"}, "bader_charges_e": {"W49": 0.15, "W64": 0.17, "Si65": 1.78, "sum over the atoms from the gas": -0.64}, "work_function_eV": 4.14, "dipole_e_Å": 0.59}}, "vibrations": {"method": "r²SCAN+rVV10, harmonic, with imaginary wavenumbers written as negative", "moving_atoms": "C6H17NSi", "zero_point_energy_less_the_reactants_eV": -0.04, "wavenumbers_per_cm": [3113, 3102, 3100, 3097, 3094, 3090, 3086, 3080, 3024, 3019, 3017, 3013, 3009, 3009, 1728, 1714, 1573, 1500, 1493, 1492, 1489, 1481, 1479, 1471, 1468, 1416, 1403, 1398, 1385, 1384, 1381, 1345, 1335, 1219, 1185, 1166, 1149, 1144, 1136, 1128, 1022, 996, 952, 940, 939, 927, 920, 916, 887, 853, 652, 631, 541, 513, 482, 455, 416, 394, 360, 331, 306, 278, 268, 251, 233, 222, 211, 145, 142, 130, 94, 70, 32, 25, 17]}, "positions_Å": "W49 3.69 5.19 12.68; W61 0.86 5.19 12.72; W64 1.82 2.55 12.67; Si65 2.45 4.10 14.56; H66 0.99 5.10 14.54; H67 1.60 2.62 14.46; H68 3.41 5.56 14.41; C69 4.85 3.74 17.59; C70 3.92 4.67 16.83; C71 3.44 5.85 17.67; N72 2.78 3.95 16.22; C73 1.93 3.17 17.15; C74 0.44 3.50 16.99; C75 2.18 1.67 17.05; H76 4.36 3.28 18.46; H77 5.21 2.94 16.94; H78 5.71 4.30 17.96; H79 4.50 5.07 15.99; H80 2.84 5.52 18.52; H81 2.85 6.53 17.07; H82 4.30 6.40 18.07; H83 2.22 3.49 18.15; H84 0.06 3.17 16.02; H85 0.27 4.58 17.07; H86 -0.14 2.99 17.76; H87 3.23 1.43 17.17; H88 1.62 1.14 17.83; H89 1.85 1.27 16.09"}, "reactions": [{"sort": "scission of its Si–H bond", "equation": "SiH₃(NiPr₂) → SiH₂(NiPr₂)* + H*", "reacting_bonds": {"where_the_path's_search_began": "with only the ligand brought to a W atom bonded to ten W", "bonds_to_break": ["Si65–H66"], "pairs_that_the_search_drew_together": ["H66–W49"]}, "outcome": "No barrier was found along this path. DFT followed it downhill to the reacted state. It starts 0.37 eV below the reactants apart, with the gas's nearest atom 3.2 Å from one of the surface's.", "doubts": ["Some of these results are doubtful; see the notes after them."], "values": [{"quantity": "reaction energy with all the products on the surface, from the reactants apart", "eV": {"r²SCAN+rVV10": -4.1, "optB88-vdW": -3.32, "rev-vdW-DF2": -3.5, "RPBE": -2.33}, "agreement": "The slab's 3 methods with dispersion agree on the sign, and span 0.78 eV, or 19% of r²SCAN+rVV10's value. RPBE, without dispersion, has the same sign as r²SCAN+rVV10."}], "states": [{"state": "the path's start", "is": "no minimum, but the point from which DFT's free relaxation began, as the potential's search placed it", "energy_eV": -0.37, "lengths_Å": {"Si65–H66": 1.51, "H66–W49": 3.15}}, {"state": "the path's end", "is": "a minimum", "energy_eV": -4.1, "lengths_Å": {"Si65–H66": 2.84, "H66–W49": 1.9}, "bonded_neighbours_Å": {"W49": "H66 1.90, Si65 2.56, 10 W at 2.69 to 3.24", "Si65": "H67 1.68, H68 1.80, N72 1.70, W50 2.49, W54 2.51, W49 2.56", "H66": "W49 1.90, W52 1.98, W53 2.11"}, "bader_charges_e": {"W49": 0.17, "Si65": 1.45, "H66": -0.48, "sum over the atoms from the gas": -0.89}, "work_function_eV": 4.04, "dipole_e_Å": 0.65, "other_bonds_since_the_reactants": "W49–Si65, W50–Si65, W50–H68, W52–H66, W53–H66, W54–Si65 and W54–H67 formed, and Si65–H68 parted"}], "positions_Å": {"the path's end": "W49 3.62 5.14 12.66; W50 2.68 7.77 12.73; W52 4.57 2.56 12.66; W53 6.41 5.15 12.68; W54 5.51 7.77 12.68; Si65 4.11 6.82 14.53; H66 4.86 4.19 13.75; H67 5.48 7.80 14.52; H68 2.74 7.98 14.53; C69 2.30 6.83 17.89; C70 2.75 5.98 16.71; C71 2.75 4.49 17.03; N72 4.06 6.44 16.19; C73 5.23 6.31 17.07; C74 6.26 5.33 16.52; C75 5.85 7.66 17.40; H76 2.97 6.73 18.74; H77 2.26 7.89 17.60; H78 1.30 6.53 18.21; H79 2.03 6.14 15.89; H80 3.44 4.25 17.84; H81 3.03 3.91 16.14; H82 1.75 4.17 17.33; H83 4.84 5.88 18.01; H84 5.81 4.36 16.30; H85 7.08 5.18 17.23; H86 6.71 5.72 15.60; H87 5.09 8.35 17.79; H88 6.63 7.55 18.15; H89 6.29 8.11 16.51"}, "notes_on_the_results": {"doubts": ["By the path's end, W49–Si65, W50–Si65, W50–H68 and W54–Si65 formed, and Si65–H68 parted too. The energies include that."]}}, {"sort": "scission of its Si–NiPr₂ bond", "equation": "SiH₃(NiPr₂) → SiH₃* + NiPr₂*", "reacting_bonds": {"where_the_path's_search_began": "over one W atom", "bonds_to_break": ["Si65–N72"], "pairs_that_the_search_drew_together": ["Si65–W52", "N72–W52"]}, "outcome": "One saddle was found on the path. The product has a lower form, which a learned potential found and DFT relaxed, and the way to it wasn't calculated. The reaction energy is that form's.", "values": [{"quantity": "barrier, from the bound molecule to the highest saddle", "eV": {"r²SCAN+rVV10": 0.57, "optB88-vdW": 0.59, "rev-vdW-DF2": 0.55, "RPBE": 1.33}, "agreement": "The slab's 3 methods with dispersion span 0.04 eV, or 7% of r²SCAN+rVV10's value."}, {"quantity": "energy of the highest saddle, from the reactants apart", "eV": {"r²SCAN+rVV10": -3.14, "optB88-vdW": -2.41, "rev-vdW-DF2": -2.61, "RPBE": -0.71}, "agreement": "The slab's 3 methods with dispersion agree on the sign, and span 0.73 eV, or 23% of r²SCAN+rVV10's value. RPBE, without dispersion, has the same sign as r²SCAN+rVV10."}, {"quantity": "reaction energy with all the products on the surface, from the reactants apart", "eV": {"r²SCAN+rVV10": -3.6, "optB88-vdW": -2.79, "rev-vdW-DF2": -3.0, "RPBE": -1.0}, "agreement": "The slab's 3 methods with dispersion agree on the sign, and span 0.81 eV, or 22% of r²SCAN+rVV10's value. RPBE, without dispersion, has the same sign as r²SCAN+rVV10."}], "states": [{"state": "the saddle", "is": "a saddle", "energy_eV": -3.14, "lengths_Å": {"Si65–N72": 2.54, "Si65–W52": 2.83, "N72–W52": 2.11}, "imaginary_wavenumber_per_cm": 134, "bonded_neighbours_Å": {"W52": "N72 2.11, 10 W at 2.72 to 3.34, Si65 2.83", "Si65": "H66 1.48, H68 1.73, H67 1.73, W64 2.46, W49 2.46, W52 2.83, W61 2.89", "N72": "C73 1.50, C70 1.50, W52 2.11"}, "bader_charges_e": {"W52": 0.5, "Si65": 1.32, "N72": -1.14, "sum over the atoms from the gas": -0.98}, "work_function_eV": 3.72, "dipole_e_Å": 0.85, "other_bonds_since_the_reactants": "W49–Si65, W49–H68, W51–H89, W61–Si65, W64–Si65 and W64–H67 formed"}, {"state": "the settled product", "bonded_neighbours_Å": {"W52": "N72 2.32, 10 W at 2.64 to 3.25", "Si65": "H66 1.48, H67 1.75, H68 1.75, W64 2.48, W49 2.50, W61 2.59", "N72": "C73 1.51, C70 1.51, W56 2.24, W52 2.32"}, "bader_charges_e": {"W52": 0.35, "Si65": 1.08, "N72": -1.14}, "work_function_eV": 3.73, "dipole_e_Å": 0.84}]}], "other_sorts_that_were_searched": [{"sort": "scission of one of its C–H bonds", "equation": "SiH₃(NiPr₂) → C₆H₁₆NSi* + H*, by C–H scission", "outcome": "The potential ranked it behind those above, so DFT didn't follow it."}], "rates": {"about": "Rates are by transition-state theory, from each named method's energies on r²SCAN+rVV10's structures, with a value for each temperature. The spread is the range of the methods' logarithms. rev-vdW-DF2 and optB88-vdW are close kin, so their agreement shows little. Gases are ideal, with their translation, rigid rotation, symmetry number and spin. Calculated vibrations are r²SCAN+rVV10's harmonic ones, of the whole molecule and of the surface's light atoms that it engages. A small imaginary one counts as real, and any under 50 cm⁻¹ is raised to that. Estimated vibrations come from a rule of ours, which turns a gas's rigid motions into soft vibrations and is fitted to calculated ones, so their prefactors are only typical ones. On 919 calculated states, most of them outside that fit, it misses the free energy's thermal part by 12% on average (about 13-fold in a rate at 280 °C), and by far more with bulky ligands, so it's shifted to match a like calculated state where there is one. Every site is taken to cover 0.2 nm², to match the calculated one, to ignore its neighbours and to trap each molecule that strikes it while it's empty. Desorption follows from that by detailed balance. “At once” marks a constant over kT/h, about 10¹³ s⁻¹, where this theory fails and no spread is given. A reaction's rate is how fast an unreacted site is converted for good, if that were its only reaction. A product can fall back until its by-product leaves, or until a further step uses it up, which is assumed to take a second. Only the time that a site spends unreacted is counted, so a rate can exceed that step's. A reaction with no barrier, whose product lies below the bound molecule, is taken straight from the gas, with no wait as that molecule, so its rate is an upper limit. An H atom that splits off an arriving molecule on a metal is assumed not to return. The rate includes the wait for a molecule, so it can't exceed the collisions, and methods that all reach that limit may still differ on the barrier. Tunnelling, other conformers and a weakly bound molecule's free gliding are left out, so the spread isn't the whole error. These are single steps on an ideal face, and not rates of growth.", "celsius": [150, 250, 350, 450], "gas_pressure_Pa": 10, "log10_collisions_with_a_site_per_second": [4.3, 4.3, 4.3, 4.2], "the_whole_molecule": {"vibrations": "calculated", "entropy_of_adsorption_J_per_mol_K_at_250_C_and_1_bar": -209, "desorption": {"log10_prefactor_per_second_at_250_C": 19.0, "arrhenius_activation_energy_eV_at_250_C": {"r²SCAN+rVV10": 3.68, "rev-vdW-DF2": 3.14, "optB88-vdW": 2.98}, "log10_rate_constant_per_second": {"r²SCAN+rVV10": [-24.8, -16.4, -10.8, -6.7], "rev-vdW-DF2": [-18.4, -11.2, -6.4, -2.9], "optB88-vdW": [-16.5, -9.7, -5.1, -1.8], "spread": [8.3, 6.7, 5.7, 4.9]}}, "log10_share_of_sites_taken_if_it_did_not_react": {"r²SCAN+rVV10": [0.0, 0.0, 0.0, 0.0], "rev-vdW-DF2": [0.0, 0.0, 0.0, 0.0], "optB88-vdW": [0.0, 0.0, 0.0, 0.0], "spread": [0.0, 0.0, 0.0, 0.0]}}, "reactions": [{"equation": "SiH₃(NiPr₂) → SiH₂(NiPr₂)* + H*", "note": "No barrier was found on the path to its product, so its rate is an upper limit.", "vibrations": "calculated", "log10_chance_that_a_colliding_molecule_reacts_before_it_leaves": {"r²SCAN+rVV10": [0.0, 0.0, 0.0, 0.0], "rev-vdW-DF2": [0.0, 0.0, 0.0, 0.0], "optB88-vdW": [0.0, 0.0, 0.0, 0.0], "spread": [0.0, 0.0, 0.0, 0.0]}, "log10_rate_per_site_per_second_if_it_were_the_only_reaction": {"r²SCAN+rVV10": [4.3, 4.3, 4.3, 4.2], "rev-vdW-DF2": [4.3, 4.3, 4.3, 4.2], "optB88-vdW": [4.3, 4.3, 4.3, 4.2], "spread": [0.0, 0.0, 0.0, 0.0]}}, {"equation": "SiH₃(NiPr₂) → SiH₃* + NiPr₂*", "note": "By r²SCAN+rVV10 at 150 °C its product mostly falls back, so its rate rests on the assumed further step, and would be higher if that is quicker, as when its parts move apart on the metal or one of them desorbs.", "vibrations": "calculated and estimated", "over_its_transition_state_from_the_bound_molecule": {"log10_prefactor_per_second_at_250_C": 13.3, "log10_rate_constant_per_second": {"r²SCAN+rVV10": [6.2, 7.5, 8.5, 9.2], "rev-vdW-DF2": [6.3, 7.7, 8.6, 9.3], "optB88-vdW": [5.9, 7.3, 8.3, 9.0], "spread": [0.4, 0.4, 0.3, 0.3]}}, "log10_rate_per_site_per_second_if_it_were_the_only_reaction": {"r²SCAN+rVV10": [-1.1, -0.8, -0.7, -0.5], "rev-vdW-DF2": [-1.8, -1.4, -1.1, -0.9], "optB88-vdW": [-2.4, -1.9, -1.6, -1.3], "spread": [1.3, 1.1, 0.9, 0.8]}}]}, "run_times": ["placing of the adsorbate's starts, by geometry alone: 5 s on 4 vCPUs (AMD EPYC).", "relaxations with a learned potential, and not DFT, 2 runs (89 atoms): 1 to 49 s each on one shared H100.", "anneals by molecular dynamics, and relaxations with a learned potential, and not DFT, 3 runs (89 atoms): 35 to 70 s each on one shared H100.", "search for poses with the learned potential PET-MAD-S 1.6.0 and D3 (89 atoms): 1,213 s on 16 vCPUs (AMD EPYC).", "r²SCAN+rVV10 relaxation, with the learned potential PET-MAD choosing the steps, 8 runs (64 to 89 atoms): 89 to 839 s each on 16 vCPUs (AMD EPYC, Intel Xeon).", "r²SCAN+rVV10 single point, with a search for lower electronic states, 8 runs (64 to 89 atoms): 486 to 1,410 s each on 16 vCPUs (AMD EPYC, Intel Xeon).", "r²SCAN+rVV10 relaxation of a molecule in the DFT code, with the learned potential PET-MAD choosing the steps (25 atoms): 90 s on 8 vCPUs (Intel Xeon).", "r²SCAN+rVV10 single point of a molecule in the DFT code, with a search for lower electronic states (25 atoms): 66 s on 8 vCPUs (Intel Xeon).", "search for the step's paths with the learned potential PET-MAD and D3(BJ), 3 runs (89 atoms): 1,394 to 1,703 s each on 16 vCPUs (AMD EPYC, Intel Xeon).", "r²SCAN+rVV10 search for saddles and their ends in the DFT code, with the learned potential PET-MAD choosing the steps, 2 runs (89 atoms): 633 to 2,180 s each on 32 vCPUs (AMD EPYC, Intel Xeon).", "rev-vdW-DF2 single point of a molecule in the DFT code, with a search for lower electronic states (25 atoms): 94 s on 8 vCPUs (Intel Xeon).", "optB88-vdW single point of a molecule in the DFT code, with a search for lower electronic states (25 atoms): 88 s on 8 vCPUs (Intel Xeon).", "RPBE single point of a molecule in the DFT code, with a search for lower electronic states (25 atoms): 54 s on 8 vCPUs (Intel Xeon).", "rev-vdW-DF2 single point, with a search for lower electronic states, 4 runs (64 to 89 atoms): 253 to 817 s each on 16 vCPUs (AMD EPYC, Intel Xeon).", "optB88-vdW single point, with a search for lower electronic states, 4 runs (64 to 89 atoms): 303 to 831 s each on 16 vCPUs (AMD EPYC, Intel Xeon).", "RPBE single point, with a search for lower electronic states, 4 runs (64 to 89 atoms): 242 to 689 s each on 16 vCPUs (AMD EPYC).", "rev-vdW-DF2 single points on 3 structures in the DFT code, with a search for lower electronic states (89 atoms): 1,071 s on 16 vCPUs (AMD EPYC).", "optB88-vdW single points on 3 structures in the DFT code, with a search for lower electronic states (89 atoms): 933 s on 16 vCPUs (AMD EPYC).", "RPBE single points on 3 structures in the DFT code, with a search for lower electronic states (89 atoms): 1,591 s on 16 vCPUs (AMD EPYC).", "r²SCAN+rVV10 force constants by finite differences in the DFT code, 4 runs (89 atoms): 3,093 to 5,258 s each on 16 vCPUs (AMD EPYC, Intel Xeon).", "r²SCAN+rVV10 force constants by finite differences in the DFT code (25 atoms): 1,204 s on 8 vCPUs (AMD EPYC)."]}